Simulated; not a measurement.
{"property": "capture of carriers at a defect's level", "host": "hexagonal La₂O₃", "formula": "La2O3", "space_group": "P-3m1", "defect": "N on a site of O", "symbol": "N_O", "level": "(+1/0)", "method": "Every value is calculated by DFT, and not measured, in our plane-wave PAW DFT code. Each is under its method's name: the screened hybrid HSE06; DD-r²SCAN, which is r²SCAN with a share of 1/ε∞ = 0.225 of unscreened exact exchange; the middle-range hybrid HISS; or plain r²SCAN, whose gap is too narrow. The cell has 120 sites, on r²SCAN's lattice, with one mean-value k-point and smooth cutoffs centred on 510 eV (HSE06 and HISS) and 540 eV (DD-r²SCAN and r²SCAN). Each charge's start came from a search of many sites, shapes and spins in r²SCAN and HSE06, on an earlier build. HSE06 relaxed those starts. To find two states that a downhill path joins, one charge's structure is then given the other charge and relaxed. Each method relaxed both states at those spins, and followed each along the line through the minima, with closed shells kept unpolarised. Lower electronic states were searched for at both minima's structures, and not at the other points. The points take a looser SCF tolerance than the default, which moved a test's energy by under 0.2 meV. Where the carrier leaves its orbital on the defect, the difference of the two curves is extended as a straight line. Levels have Kumagai and Oba's correction (Phys. Rev. B 89, 195205), and count from that method's own band edges. The ions beyond the cell are added, as a second vibration that a point charge displaces, to the relaxation energies, Huang–Rhys factors, light, barriers and cross-sections. Cross-sections follow Alkauskas, Yan and Van de Walle (Phys. Rev. B 90, 075202), on each method's anharmonic curves. All take HSE06's electron–phonon coupling with the bands within 26 meV of the edge, uncorrected for the cell's charge, and a point charge's Sommerfeld factor at HSE06's harmonic mean mass. That analysis is by our own code. There is no spin–orbit coupling, dispersion term, vibrational entropy or narrowing of the gap by vibrations.", "lab_check": {"result": "This kind missed most of the marks that were set before it was compared with measurements. Only its levels passed. The figures are HSE06's, mostly for Si, Ge and GaN, and no gate oxide or silicon nitride was checked.", "levels": "Passed in HSE06 and DD-r²SCAN, and missed in the other two. 55 of 57 were found, and missed by 0.13 eV on average (10% of the gap), and by up to 0.67. DD-r²SCAN's missed by 0.13, HISS's by 0.18 and r²SCAN's by 0.28. Differences within a host missed by 0.14 eV, which is 90% of their mean size, though those over 0.2 eV had the right sign in 93% of pairs. The only three in oxides (Ga₂O₃ and ZnO) were all about 0.4 eV too shallow (34 to 71% of their depth). HSE06's gaps of GaN and AlN are 8% too narrow, and the other hybrids' 5 to 16% too wide. Oxides' gaps may be further off.", "relaxation_energies": "Missed. 20 were too large by 0.17 eV on average (53% of the measured mean), as an offset and not a factor, and the other hybrids' were larger still. In GaN about 0.07 eV of that comes from how the measured ones are defined. Changes within a host were good to 28%, and those over 0.1 eV had the right sign in 96% of pairs. Ten phonon energies were 37% too low, largely as they leave out the ions beyond the cell.", "light": "Missed. All 16 energies were too low, by 0.45 eV on average (17%; DD-r²SCAN's missed by 12% and HISS's by 11%) and by up to 1.3 in ZnO, though changes over 0.2 eV within a host all had the right sign. Ten widths in GaN were within 11% on average, but their order was unreliable.", "cross_sections": "Missed badly. 30 of 44 got a value. The 16 that release under three times their relaxation energy were off by a median factor of 10, and by up to 10⁵. The other 14 were off by a median factor of about 6,000, and by up to 10¹⁰ or more, nearly all too low, as were all 7 at attractive centres.", "barriers": "Missed. The cross-sections' own had a value for only 11, which missed by 0.02 eV on average, or as much as their size. Of the 16 classical barriers on the curves, 8 were under 0.1 eV, and the rest were 0.12 to 2.3 eV. So a high barrier or a small cross-section here doesn't show that the real capture is slow."}, "known_error": "A random sample, of 69 levels of 25 defects, was repeated in HSE06 in a cell about twice as large, at one k-point. In gaps over 2 eV the levels moved by 0.3% of the gap on average, the relaxation energies by 1.5% of their mean and the barriers by 5% of theirs. In narrower gaps those were 1.3%, 7% and 27%, the last mostly in a few cases. Cross-sections typically moved under twofold, but at worst by over 10⁵ (in Ge). By the later, fuller set of those repeats, about one in nine distances between the minima, and one in seven Huang–Rhys factors, moved by 10% or more. Searching 26 crossings in all coordinates changed their barriers by about 20% of their mean, and lowered 5 by over 0.1 eV. In a small cell, VASP's HSE06 repeated 172 sums of the two relaxation energies to 0.3% of their mean in the wider gaps, and to 0.5% in the narrower. In one more it ended in another electronic state, and was 55% higher. A barrier that rests on an extended curve is rough. Searching 61 defects again, with three times the random moves, found a lower state at 7 of their 183 stable charges (4%).", "definitions": "Q is the mass-weighted distance along the straight line from the higher charge's minimum (x = 0) to the lower's (x = 1). A charge's relaxation energy is its energy at the other's structure above its own minimum. Its phonon energy is from the cell's curvature along Q about that minimum, and its Huang–Rhys factor counts the phonons in its relaxation. A barrier on the curves is the least classical energy at which the two states meet, with the carrier at its band's edge. Tunnelling or a crossing off the line can make a real activation energy far lower, and a repulsive centre's field adds to it. Marcus's is (released − λ)²/4λ, for the mean relaxation energy λ, where the two are within twofold. A capture is inverted if it releases more than the final charge's relaxation energy. Light's energies are vertical ones, between the level and that band's edge. They're given where they lie in the gap and both charges keep the carrier on the defect, and don't show that it glows. A width is at half height, for a Gaussian. It takes one vibration along the line for all those in the cell, and so is narrower than they would give wherever soft and stiff ones both take part. A cross-section is for direct capture by many phonons alone, into one final structure, and is the coefficient over √(3kT/m), with the density-of-states mass. It leaves out capture through excited or hydrogen-like states, other vibrations, Auger capture and light, so a real one can be far larger. The carrier is taken to be in its band, though many oxides trap holes by themselves. A host's atom between the sites, with an empty site beside it, has sometimes just swung aside by about 1 Å, with its bonds whole. A small v is a vacancy.", "notes_with_values_in_HSE06_unless_they_name_another_method": ["In this host HSE06 traps a hole with no defect, about 0.29 eV from its band's edge. So a defect binds one only by as much as its level is deeper than that."], "band_gap_eV": {"HSE06": 5.24, "DD-r²SCAN": 6.03, "HISS": 5.89, "r²SCAN": 4.23}, "level_above_valence_band_eV": {"HSE06": 4.32, "DD-r²SCAN": 4.77, "HISS": 4.91, "r²SCAN": 3.58}, "distance_between_the_minima_u½Å": {"HSE06": 4.29, "DD-r²SCAN": 4.36, "HISS": 4.35, "r²SCAN": 4.1}, "longest_move_of_an_atom_Å": {"HSE06": 0.36, "DD-r²SCAN": 0.4, "HISS": 0.39, "r²SCAN": 0.37}, "part_of_each_relaxation_energy_from_ions_beyond_the_cell_eV": 0.31, "states": [{"charge": 1, "net_spin_μB": 0, "structure_in_HSE06": "One N lies on a 6-fold site of O, with 1 O at 1.53 Å and 6 La at 2.67 to 2.83 Å. One O lies between the sites, with 1 N at 1.53 Å and 4 La at 2.32 to 3.23 Å. A 4-fold site of O is empty, 3.03 Å from the N and 1.62 Å from the O. Those two atoms are 1.53 Å apart.", "relaxation_energy_eV": {"HSE06": 1.11, "DD-r²SCAN": 1.16, "HISS": 1.2, "r²SCAN": 1.01}, "phonon_energy_meV": {"HSE06": 20, "DD-r²SCAN": 20, "HISS": 20, "r²SCAN": 19}, "Huang_Rhys_factor": {"HSE06": 45.0, "DD-r²SCAN": 47.0, "HISS": 48.0, "r²SCAN": 41.0}}, {"charge": 0, "net_spin_μB": 1, "structure_in_HSE06": "One N lies on a 6-fold site of O, with 1 O at 1.50 Å and 6 La at 2.60 to 2.97 Å. One O lies between the sites, with 1 N at 1.50 Å and 3 La at 2.32 to 2.41 Å. A 4-fold site of O is empty, 3.36 Å from the N and 1.93 Å from the O. Those two atoms are 1.50 Å apart.", "relaxation_is_a_rough_one_from_an_extended_curve_in": "r²SCAN", "relaxation_energy_eV": {"HSE06": 1.05, "DD-r²SCAN": 1.14, "HISS": 1.17, "r²SCAN": 0.92}, "phonon_energy_meV": {"HSE06": 20, "DD-r²SCAN": 20, "HISS": 21, "r²SCAN": 19}, "Huang_Rhys_factor": {"HSE06": 43.0, "DD-r²SCAN": 46.0, "HISS": 47.0, "r²SCAN": 37.0}}], "electron_capture": {"reaction": "N_O(+1) + e⁻ → N_O(0)", "centre": "attractive", "energy_released_eV": {"HSE06": 0.91, "DD-r²SCAN": 1.26, "HISS": 0.98, "r²SCAN": 0.64}, "barrier_rests_on_an_extended_curve_in": "DD-r²SCAN and r²SCAN", "barrier_on_the_curves_eV": {"HSE06": 0.01, "DD-r²SCAN": 0.0, "HISS": 0.01, "r²SCAN": 0.02}, "Marcus's_barrier_eV": {"HSE06": 0.01, "DD-r²SCAN": 0.0, "HISS": 0.01, "r²SCAN": 0.03}, "emitted_light_eV": {"DD-r²SCAN": 0.11}, "absorbed_light_that_frees_the_carrier_eV": {"HSE06": 2.02, "DD-r²SCAN": 2.42, "HISS": 2.18, "r²SCAN": 1.65}, "direct_multiphonon_cross_section_at_300_K_cm²": {"HSE06": 2.2e-14, "DD-r²SCAN": 2.7e-14, "HISS": 1.8e-14, "r²SCAN": 9.5e-15}, "its_range_among_the_hybrids_in_decades": 0.2, "in_HSE06": {"coupling_eV_per_u½Å": 0.0092, "coupling_taken_at": "N_O(0)", "Sommerfeld_factor_at_300_K": 6.4, "coefficient_at_300_K_cm³_per_s": 2.6e-07, "cross_section_cm²": {"150 K": 5.2e-14, "450 K": 1.3e-14}, "its_activation_energy_near_300_K_eV": -0.03}}, "hole_capture": {"reaction": "N_O(0) + h⁺ → N_O(+1)", "centre": "neutral", "energy_released_eV": {"HSE06": 4.32, "DD-r²SCAN": 4.77, "HISS": 4.91, "r²SCAN": 3.58}, "barrier_on_the_curves_eV": {"HSE06": "over 2.5", "DD-r²SCAN": "over 2.5", "HISS": "over 2.5"}, "Marcus's_barrier_eV": {"HSE06": 2.44, "DD-r²SCAN": "over 2.5", "HISS": "over 2.5", "r²SCAN": 1.77}, "emitted_light_eV": {"HSE06": 3.22, "DD-r²SCAN": 3.61, "HISS": 3.71, "r²SCAN": 2.57}, "its_width_at_0_K_eV": {"HSE06": 0.43, "DD-r²SCAN": 0.44, "HISS": 0.44, "r²SCAN": 0.42}, "absorbed_light_that_frees_the_carrier_eV": {"DD-r²SCAN": 5.92}, "doubts_on_the_cross_section": "In HSE06 the capture releases over three times its relaxation energy, where one vibration gives far too little, and other routes usually take over.", "direct_multiphonon_cross_section_at_300_K_cm²": {"HSE06": "under 1e-24", "DD-r²SCAN": "under 1e-24", "HISS": "under 1e-24", "r²SCAN": "under 1e-24"}, "in_HSE06": {"coupling_eV_per_u½Å": 0.0048, "coupling_taken_at": "N_O(0)", "Sommerfeld_factor_at_300_K": 1.0}}, "agreement_between_methods": {"the_level_lies": {"in the gap's upper half": "HSE06, DD-r²SCAN, HISS and r²SCAN"}, "the_lower_barrier_on_the_curves_is": {"the electron's": "HSE06, DD-r²SCAN, HISS and r²SCAN"}, "the_electron's_capture_is": {"not inverted": "HSE06, HISS and r²SCAN", "inverted": "DD-r²SCAN"}, "the_hole's_capture_is": {"inverted": "HSE06, DD-r²SCAN, HISS and r²SCAN"}, "range_of_λ_among_the_hybrids_as_percent_of_its_mean": 9}, "atoms_in_HSE06": {"orbital_that_takes_the_carrier": "By Löwdin's projections at x = 0.5 and one k-point, which can make like atoms differ, it has 25% on La5 (mostly d), 23% on La4 (mostly d), 13% on La2 (mostly d) and 12% on La1 (mostly d), and 3% on the half of the atoms that is furthest from the defect.", "bonds_and_near_distances_that_change_most_Å_from_+1_to_0": ["La4–O1 3.227 → 3.586", "La8–N1 2.833 → 2.599", "La2–N1 2.742 → 2.963", "La1–N1 2.750 → 2.970", "La7–N1 2.824 → 2.605", "La4–O6 2.448 → 2.584"], "columns": "atom | place at x = 0, in Å from the defect's middle | move to x = 1, in Å | moments at x = 0 and 1, in μB | Bader charges likewise", "nearest_atoms": ["N1 | -1.01 0.58 0.95 | -0.23 0.13 0.22 | 0.00 0.02 | -1.07 -1.07", "O1 | 0.16 -0.09 0.23 | -0.28 0.16 0.17 | 0.00 0.03 | -1.01 -1.02", "La1 | 0.86 2.02 -0.47 | 0.02 -0.06 -0.04 | 0.00 0.14 | 2.10 2.05", "La2 | -1.31 -1.75 -0.46 | 0.06 0.01 -0.04 | 0.00 0.14 | 2.10 2.05", "La3 | 0.84 -0.50 2.53 | -0.01 0.02 0.01 | 0.00 0.01 | 2.14 2.13", "La4 | 2.90 -1.67 -0.38 | -0.01 0.01 -0.11 | 0.00 0.23 | 2.12 1.92", "O2 | 2.62 -1.51 -2.74 | 0.16 -0.09 -0.15 | 0.00 0.02 | -1.41 -1.42", "La5 | 0.82 -0.49 -3.86 | 0.04 -0.02 0.14 | 0.00 0.24 | 2.12 1.86", "O3 | 0.86 1.66 -2.84 | 0.00 0.07 -0.07 | 0.00 0.01 | -1.41 -1.42", "O4 | -1.01 -1.58 -2.84 | -0.07 -0.04 -0.08 | 0.00 0.01 | -1.41 -1.42", "La6 | -3.07 1.77 -0.55 | -0.01 0.01 0.01 | 0.00 0.00 | 2.13 2.12", "La7 | -1.07 2.92 2.53 | -0.04 -0.01 0.03 | 0.00 0.00 | 2.12 2.11", "La8 | -3.08 -0.53 2.54 | 0.00 0.04 0.02 | 0.00 0.00 | 2.12 2.11", "O5 | 0.93 -2.90 0.96 | -0.03 0.03 0.01 | 0.00 0.01 | -1.46 -1.47", "O6 | 4.71 -2.71 0.90 | 0.03 -0.01 0.07 | 0.00 0.01 | -1.45 -1.46"]}, "curves_in_HSE06": {"columns": "x | Q in u½Å | the cell's energy in eV above its own minimum, of N_O(+1) | of N_O(0). Brackets mark a point that the curve leaves out, as one charge's electrons are changing their state there or before it, and a dash one that wasn't obtained.", "points": ["-1.66 | -7.10 | 2.607 | –", "-1.23 | -5.28 | 1.409 | –", "-0.82 | -3.52 | 0.610 | –", "-0.41 | -1.76 | 0.148 | (0.997)", "0.00 | 0.00 | 0.000 | 0.744", "0.25 | 1.07 | 0.052 | 0.442", "0.50 | 2.14 | 0.206 | 0.203", "0.75 | 3.22 | 0.456 | 0.052", "1.00 | 4.29 | 0.799 | 0.000", "1.41 | 6.06 | 1.563 | 0.147", "1.83 | 7.86 | 2.588 | 0.606", "2.26 | 9.67 | 3.890 | 1.407", "2.69 | 11.55 | 5.528 | 2.607"]}, "host_crystal": {"primitive_cell_Å": ["3.9352 0.0000 0.0000", "-1.9676 3.4080 0.0000", "0.0000 0.0000 6.1270"], "supercell_matrix": [[2, 4, 0], [2, -2, 0], [-1, -2, -2]], "nearest_image_Å": 13.6, "means_over_directions_in_r²SCAN": {"optical_permittivity": 4.45, "static_permittivity": 26.2, "mean_longitudinal_optical_phonon_meV": 64}, "masses_of_one_band_and_valley_in_HSE06": {"electron": {"density_of_states": 1.0, "harmonic_mean": 1.0}, "hole": {"density_of_states": 2.3, "harmonic_mean": 1.9}}}, "notes_on_the_results": {"notes_with_values_in_HSE06_unless_they_name_another_method": ["N_O(+1) is never the lowest charge (a negative U), by at least 0.15 eV: +2 and 0 are equal at 1.91 eV from the valence band's edge.", "This N_O(0) lies 2.57 eV above the lowest that was found at that charge, and so is metastable. The level between the two charges' lowest states is at 1.76 eV from the valence band's edge."]}, "run_times": ["HSE06 relaxation and search for lower electronic states in our DFT code, 4 runs (120 atoms): 22 to 75 s each on one H100.", "HSE06 in our DFT code: both charges' relaxations, the points of both curves, and the searches for lower electronic states (120 atoms): 160 s on one H100.", "HSE06 relaxation of the perfect supercell, and band edges in the primitive cell, in our DFT code (120 atoms): 19 s on one H200.", "HSE06 electron–phonon couplings with the band edges in our DFT code (120 atoms): 192 s on one H100.", "DD-r²SCAN in our DFT code: both charges' relaxations, the points of both curves, and the searches for lower electronic states (120 atoms): 191 s on one H100.", "DD-r²SCAN relaxation of the perfect supercell, and band edges in the primitive cell, in our DFT code (120 atoms): 19 s on one H200.", "HISS in our DFT code: both charges' relaxations, the points of both curves, and the searches for lower electronic states (120 atoms): 188 s on one H100.", "HISS relaxation of the perfect supercell, and band edges in the primitive cell, in our DFT code (120 atoms): 31 s on one H200.", "r²SCAN in our DFT code: both charges' relaxations, the points of both curves, and the searches for lower electronic states (120 atoms): 1,042 s on 32 vCPUs (AMD EPYC 9755).", "r²SCAN relaxation of the perfect supercell, and band edges in the primitive cell, in our DFT code (120 atoms): 18 s on 32 vCPUs (AMD EPYC)."]}